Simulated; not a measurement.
{"formula": "Tl4Nd3DyS8", "space_group": "R-3m", "property": "band gap", "method": {"name": "HSE06, without phonons or spin–orbit coupling, but for the values that name the coupling", "program": "our DFT code", "known_error": "In our tests on six semiconductors with 4f electrons in the core, HSE06's gap was narrower than the measured one, mostly an edge of absorption, by 0.35 eV on average and by up to 0.6."}, "notes": ["Whether the gap is direct is left open, since the calculated cell is nearly 4 copies of a smaller one, whose bands it folds together.", "Real 4f levels can lie within the gap, and absorb light below it.", "The remaining notes are on the crystal's structure and ground state.", "Nd and Dy are calculated as trivalent, with their 4f electrons held in the core, so those moments and levels are left out. Their PAW files are pslibrary's, regenerated with an added f projector that was set by agreement with VASP.", "The ground state's values with spin–orbit coupling are our DFT code's without it, plus the changes that VASP finds in r²SCAN, since our DFT code can't add it with our PAW files that hold 4f electrons in the core."], "structure": {"cell": {"a": 8.21, "c": 22.313}, "sites": [["Tl", "3a", 0, 0, 0], ["Tl", "9e", 0.5, 0, 0], ["Nd", "9d", 0.5, 0, 0.5], ["Dy", "3b", 0, 0, 0.5], ["S", "6c", 0, 0, 0.2362], ["S", "18h", 0.1625, 0.8375, 0.5682]], "relaxed_in": "r²SCAN+rVV10", "starting_structure": "a calculated one from the Alexandria database"}, "values": {"band_gap_eV": 2.06, "gap_type": null, "least_direct_gap_eV": null, "band_gap_with_spin_orbit_eV": 2.05}, "ground_state": {"method": "r²SCAN+rVV10", "program": "our DFT code", "energy_above_hull_meV_per_atom": 4, "band_gap_eV": 1.65, "band_gap_with_spin_orbit_eV": 1.64, "magnetic_order_without_4f_moments": "none"}, "notes_on_the_results": {"notes": ["The gap with spin–orbit coupling is HSE06's, less the 0.01 eV that the coupling takes from the gap in VASP's r²SCAN on this structure. That is only an estimate. The coupling can't be added in our DFT code, since our PAW files with 4f electrons in the core are only scalar-relativistic."]}, "run_times": {"this_property": ["Our DFT code, HSE06 single point with band energies (16 atoms, 25 k-points, bands at 3 k-points): 2.7 min on 16 vCPUs (Intel Xeon)."]}}